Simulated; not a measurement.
{"formula": "Cs2US2Br4", "space_group": "C2/m", "property": "effective masses", "method": {"name": "r²SCAN+rVV10 without spin–orbit coupling or phonons, as the bare bands' conductivity masses, averaged over each edge's carriers at 300 K", "program": "The DFT code and BoltzTraP2 26.3.1"}, "notes": ["A carrier's mass is the harmonic mean over directions.", "The distance to the next band is the least at one k-point, among the states within 0.1 eV of the edge.", "A density-of-states mass gives the effective density of states at 300 K, and can lie under the conductivity mass where a band isn't parabolic.", "Values are capped at 50 mₑ. A heavier mass is only rough, and the interpolation's noise can make it far too light.", "In reality an actinide's 5f bands are much changed by spin–orbit coupling and by correlation, which are left out, so the figures for any edge that is made of them are only a rough guide.", "Coordinates of k are in the reciprocal axes of the conventional cell.", "The remaining notes are on the crystal's structure and ground state.", "Where empty 5f levels set the gap, that in r²SCAN+rVV10 can be far narrower than a hybrid functional's, and we haven't tested it against measurement.", "With spin–orbit coupling a gap in r²SCAN+rVV10 is usually too narrow, so it needn't be nearer the real one than the gap without."], "caution": "Some of these results are doubtful; see the notes after them.", "structure": {"cell": {"a": 12.857, "b": 7.688, "c": 6.199, "beta": 88.04}, "sites": [["Cs", "4i", 0.3324, 0, 0.2606], ["U", "2a", 0, 0, 0], ["S", "4i", 0.1484, 0, 0.7692], ["Br", "8j", 0.0895, 0.2568, 0.2436]], "relaxed_in": "r²SCAN+rVV10", "starting_structure": "a calculated one from the Alexandria database"}, "values": {"electron_mass_mₑ": "over 50", "electron_masses_by_direction_mₑ": {"along b": "over 50", "along c": "over 50", "normal to the bc plane": "over 50"}, "electron_density_of_states_mass_mₑ": 33, "effective_density_of_conduction_states_at_300_K_per_cm3": 4.8e+21, "conduction_bottom_at": "zone-boundary point k = (0, 0, 0.5)", "distance_to_the_next_conduction_band_eV": 0.04, "hole_mass_mₑ": 6.1, "hole_masses_by_direction_mₑ": {"along [10−1]": 2.8, "along b": 14, "at 25° from c": 16}, "hole_density_of_states_mass_mₑ": 13, "effective_density_of_valence_states_at_300_K_per_cm3": 1.2e+21, "valence_top_at": "Γ", "distance_to_the_next_valence_band_eV": 0.0}, "ground_state": {"method": "r²SCAN+rVV10", "program": "dft", "energy_above_hull_meV_per_atom": 113, "magnetic_order": "none"}, "notes_on_the_results": {"notes": ["Electrons, whose edge lies at the zone-boundary point k = (0, 0, 0.5): 120 mₑ along b, 200 along c and 7300 normal to the bc plane, with a harmonic mean of 220. Their density-of-states mass, with all bands and valleys, is 33.4 mₑ. At the edge's own wavevector, the next band lies 0.15 eV higher. Among the states within 0.1 eV of the edge, that vertical distance falls to about 0.04 eV.", "HSE06 puts the conduction bottom at zone-boundary point k = (0.5, 0.5, 0), so the electrons' masses may differ from these.", "With spin–orbit coupling the valence top is at a point near k = (0, 0.67, 0), so the holes' masses may differ from these."], "on_the_method": {"known_error": "We have no test on bands as narrow as its electrons' and holes', whose masses depend strongly on the functional, and whose real carriers often hop as small polarons."}}, "run_times": {"this_property": ["r²SCAN+rVV10 single point with band energies, 5 runs (9 atoms, 30 k-points): from 11 s (bands at 57 k-points) to 21 s (bands at 294 k-points) on 16 vCPUs (Intel Xeon), summing to 83 s.", "r²SCAN+rVV10 single point with band energies (9 atoms, 30 k-points, bands at 22 k-points): 19 s on 4 vCPUs (Intel Xeon).", "BoltzTraP2, band interpolation and Boltzmann transport (9 atoms, 7 bands, 607 irreducible k-points): 24 s on 4 vCPUs (Intel Xeon).", "Together these used 25 vCPU-minutes."]}}